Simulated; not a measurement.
{"formula": "Y3FeAg", "space_group": "P2_1/m", "property": "relaxed structure and formation energy", "method": {"name": "r²SCAN", "program": "dft", "known_error": "On magnetic metals in our tests, it missed measured formation enthalpies by 0.08 eV per atom and volumes by 2% on average. Its competing phases and elements may have used any of our builds. Put on one zero, their energies agreed within 0.13 meV per atom in nine of ten, but about one magnetic run in fifty ended in another state."}, "notes": ["A learned potential took the relaxation's first steps, and DFT finished it. No distortion of lower symmetry was looked for, except any that an order of spins or orbitals brings, so the crystal may be unstable against one.", "The hull is built from a list of measured and predicted phases of these elements, in the same method. Most of those were relaxed by a learned potential and then loosely by DFT, which in a few left the potential's cell as it was.", "In our tests the cohesive energies of 22 transition metals missed by 0.4 eV per atom on average, and a compound carries its elements' errors in proportion.", "The states at the Fermi level are averaged over about 0.1 eV.", "A label such as Y1 counts that element's sites, in the structure's order.", "The formation energy is relative to hcp Y (ferromagnetic in r²SCAN, unlike the real metal; the moments lower that metal by about 40 meV per Y atom), ferromagnetic bcc Fe and fcc Ag.", "Our list of phases has no other structure of this formula, so none was compared.", "r²SCAN puts the magnetic metals Cr, Fe and Co too low in energy beside many of their compounds, so one that has been made can seem unstable, most of all where that element is among its competing phases. In our tests, the formation energies of CoSb, Co₂P, Zr₂Co, HfCo₂, FeGe, FeSi and Cr₃Si lay about 0.1 to 0.2 eV per atom above measured ones, but those of Pt's alloys with Cr or Fe (CrPt₃, FePt, FePt₃ and Fe₃Pt) lay about as far below.", "r²SCAN can give a metal moments that are too large, or that the real one lacks, and can choose the wrong order."], "caution": "Some of these results are doubtful; see the notes after them.", "structure": {"cell": {"a": 8.472, "b": 3.701, "c": 8.568, "beta": 109.3}, "sites": [["Y", "2e", 0.0603, 0.25, 0.1881], ["Y", "2e", 0.5905, 0.25, 0.8393], ["Y", "2e", 0.7722, 0.25, 0.4329], ["Fe", "2e", 0.4159, 0.25, 0.4319], ["Ag", "2e", 0.2277, 0.25, 0.8596]], "relaxed_in": "r²SCAN", "before_relaxation": {"source": "a calculated one from the Alexandria database", "space_group": "P2_1/m", "cell": {"a": 8.405, "b": 3.73, "c": 8.561, "beta": 110.98}, "sites": [["Y", "2e", 0.0569, 0.25, 0.187], ["Y", "2e", 0.592, 0.25, 0.83], ["Y", "2e", 0.7755, 0.25, 0.4405], ["Fe", "2e", 0.4214, 0.25, 0.4415], ["Ag", "2e", 0.2324, 0.25, 0.8598]]}}, "values": {"formation_energy_eV_per_atom": -0.076, "energy_above_hull_meV_per_atom": 61, "cohesive_energy_eV_per_atom": 4.06, "band_gap_eV": 0.0, "states_at_fermi_level_per_eV_per_atom": 0.65, "unenhanced_sommerfeld_coefficient_mJ_per_K2_per_mol_of_atoms": 1.54, "density_g_per_cm3": 5.64, "volume_Å3_per_atom": 25.36, "magnetic_order": "antiferromagnetic", "kind_of_order_is_decided_in_this_method": true, "net_moment_μB_per_formula_unit": 0.0, "dimensions_of_bonding": 3, "is_polar": false, "nearest_neighbours_Å": {"Fe–Fe": 2.39, "Y–Fe": 2.92, "Y–Ag": 2.98}, "neighbours": {"Y1": "3 Ag (2 at 2.98 and 1 at 3.55 Å), 1 Fe at 3.05 Å and 9 Y at 3.56 to 3.71 Å", "Y2": "3 Fe (2 at 2.96 and 1 at 3.31 Å), 3 Ag (2 at 3.13 and 1 at 3.14 Å) and 6 Y (2 at 3.56, 2 at 3.68 and 2 at 3.70 Å)", "Y3": "3 Fe (2 at 2.92 and 1 at 3.02 Å), 2 Ag at 3.12 Å and 7 Y at 3.60 to 3.71 Å", "Fe": "2 Fe at 2.39 Å (101° apart) and 7 Y at 2.92 to 3.31 Å", "Ag": "8 Y (7 at 2.98 to 3.14 and 1 at 3.55 Å)"}, "shortest_distances_of_other_pairs_Å": {"Ag–Ag": 3.7}, "lowest_mixture_of_other_formulas": [{"formula": "Y2Ag", "space_group": "Pnma", "share_of_atoms": 0.6, "formation_energy_eV_per_atom": -0.221, "structure_is_by_analogy": true}, {"formula": "Y6Fe23", "space_group": "Fm-3m", "share_of_atoms": 0.252, "formation_energy_eV_per_atom": -0.017, "structure_is_from": "the Materials Project"}, {"formula": "Y", "share_of_atoms": 0.148}], "energy_above_that_mixture_meV_per_atom": 61}, "notes_on_the_results": {"notes": ["Against the structure on which the magnetic orders were first compared, the lowest one's relaxation strains the crystal by up to 1.7% and shifts atoms by up to 0.09 Å."]}, "run_times": {"relaxation_and_ground_state": ["The learned potential PET-OMat, first guess at the structure, which DFT may not use (10 atoms): 10 s on 4 vCPUs (AMD EPYC).", "r²SCAN single point, 2 runs (10 atoms): 18 s (36 k-points, spin-polarised) and 23 s (168 k-points, light settings) on 4 vCPUs (AMD EPYC).", "r²SCAN single point, 18 runs (spin-polarised): from 15 s (10 atoms, 168 k-points, light settings) to 5.1 min (40 atoms, 96 k-points) on 16 vCPUs, summing to 18 min.", "r²SCAN relaxation, 3 runs (spin-polarised, 6 steps): from 39 s (10 atoms, 150 k-points) to 5.7 min (40 atoms, 40 k-points) on 16 vCPUs (AMD EPYC), summing to 7.5 min.", "r²SCAN single point with band energies (20 atoms, 192 k-points, bands at 156 k-points, spin-polarised): 1.9 min on 16 vCPUs (AMD EPYC).", "Together these used 7.5 vCPU-hours."]}}